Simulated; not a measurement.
{"formula": "RbKTe5", "space_group": "Cm", "property": "spin–orbit splittings at the band edges", "method": {"name": "r²SCAN with spin–orbit coupling", "program": "dft", "known_error": "In our tests on 11 semiconductors with no atom heavier than tellurium, r²SCAN's split-off energies were typically 5% under the measured ones (in Carrier and Wei, arXiv:cond-mat/0403409), while its gaps are usually too narrow, and its spin splittings have had only one test against measurement (Sakano et al., arXiv:1205.3005)."}, "notes": ["The bands, and so the gap, were made self-consistent with spin–orbit coupling, with no atom moved.", "Coordinates of k are in the reciprocal axes of the conventional cell."], "caution": "Some of these results are doubtful; see the notes after them.", "structure": {"cell": {"a": 11.378, "b": 9.008, "c": 5.764, "beta": 116.82}, "sites": [["Rb", "2a", 0, 0, 0], ["K", "2a", 0.3683, 0, 0.7104], ["Te", "2a", 0.6852, 0, 0.3556], ["Te", "4b", 0.0904, 0.2571, 0.5968], ["Te", "4b", 0.2802, 0.2533, 0.1196]], "relaxed_in": "r²SCAN+rVV10", "starting_structure": "a calculated one from the Open Quantum Materials Database"}, "values": {"r²SCAN_gap_without_the_coupling_eV": 0.36, "r²SCAN_gap_with_the_coupling_eV": 0.3, "valence_top_at": "Γ", "conduction_bottom_at": "near k = (0.99, 0.42, −0.49)", "valence_spin_splitting_meV": 0, "valence_spin_splitting_coefficient_α_eV_Å": 0.06, "conduction_spin_splitting_meV": 12}, "ground_state": {"method": "r²SCAN+rVV10", "program": "dft", "energy_above_hull_meV_per_atom": 0, "magnetic_order": "none"}, "notes_on_the_results": {"notes": ["In so narrow a gap the coupling may have inverted the bands, which this calculation doesn't check.", "r²SCAN's gap with the coupling, 0.30 eV, is well under HSE06's with spin–orbit coupling, 0.61, which can make the spin splittings many times too large.", "Without the coupling, neither edge is a threefold level that lies clear of the other bands, so no split-off energy is given.", "Spins at the valence edge: the band's two branches lie within 1 meV of each other. Near Γ they part by 2αk, with a linear coefficient α of 0.06 eV Å along [0 1 0] and next to nothing across it. The spins keep mostly to one axis, along [1 0 1]. Their component along it makes up 95% of their squared length, with each direction of k weighted by its splitting squared. Rashba's pattern makes up 65% of the spins' squared length, with the same weights.", "Spins at the conduction edge: the band's two branches lie 12 meV apart, with their spins along [3 0 1]. The edge is a valley away from the k-points at which time reversal makes them meet, so it has no linear coefficient. Of such points the band comes nearest to the edge at the zone-boundary point k = (0, 0, 0.5), 70 meV higher, near which its branches part by 2αk, with α of 0.10 eV Å roughly along [1 0 2], 0.08 along [0 1 0], and next to nothing at right angles to both.", "The remaining notes are on the crystal's structure and ground state.", "In r²SCAN+rVV10, a gap as narrow as this crystal's is often half the real one, or less."]}, "run_times": {"this_property": ["r²SCAN single point, 2 runs (7 atoms): 13 s (36 k-points) and 20 s (175 k-points) on 4 vCPUs (Intel Xeon).", "r²SCAN single point with band energies (7 atoms, 96 k-points, bands at 173 k-points): 17 s on 16 vCPUs (Intel Xeon).", "r²SCAN single point with band energies, 2 runs (7 atoms, 96 k-points): 31 s (bands at 8 k-points) and 46 s (bands at 35 k-points) on 4 vCPUs (Intel Xeon).", "r²SCAN+SOC single point with band energies (7 atoms, 75 k-points, with a search for the band edges over many further k-points): 2.2 min on 16 vCPUs (Intel Xeon).", "Together these used 47 vCPU-minutes."]}}